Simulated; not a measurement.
{"defect": "interstitial H", "place": "5.4 Å into the amorphous Al₂O₃ from interface 2, orthorhombic Hf₀.₅Zr₀.₅O₂(100) over amorphous Al₂O₃", "stack": "orthorhombic Hf₀.₅Zr₀.₅O₂(100) on amorphous Al₂O₃", "series": ["interstitial H in a stack of orthorhombic Hf₀.₅Zr₀.₅O₂(100) on amorphous Al₂O₃, by its depth at interface 2, orthorhombic Hf₀.₅Zr₀.₅O₂(100) over amorphous Al₂O₃"], "model": "The clean cell has 285 atoms and is 11.3 × 11.3 Å in the plane. It repeats 13 Å of orthorhombic Hf₀.₅Zr₀.₅O₂ and 11 Å of amorphous Al₂O₃, with no vacuum. The periodic stack has 13 Å of orthorhombic Hf₀.₅Zr₀.₅O₂(100), at its own lattice, and 11 Å of amorphous Al₂O₃, with two abrupt interfaces and no hydrogen. The crystal's longest axis is normal to the interfaces, so it is polarised along them, and not across them. The glass was melted and quenched between the crystal's faces, with springs to keep the crystal whole, on the learned potential NEP89, and then annealed on the learned potential PET-MAD, while a restraint kept the layers from polarising along the normal. This one was chosen from 8 that r²SCAN relaxed, by their energies, gaps, built-in fields and odd coordinations. It was made with Hf, of which Zr then replaced half, in an ordered pattern. r²SCAN aged it by keeping whichever of 322 local disturbances lowered it, and relaxed its atoms and its period. The disorder of so small a cell leaves a built-in field of about 0.3 V/nm in the orthorhombic Hf₀.₅Zr₀.₅O₂, in r²SCAN. It is one model of many possible local structures.", "method": "Plane-wave PAW DFT in our DFT code, with waves that fade out about a cutoff of 510 eV and end at 561, the one k-point (¼, ¼, ¼) and 0.01 eV of Gaussian smearing. The meta-GGA r²SCAN and the screened hybrid HSE06 each relaxed all the atoms, at a fixed lattice. The learned potential PET-MAD, which knows no charge, relaxed 70 starts near this site and proposed 30 forms. Rough neutral single points, and then the relaxed states' orbitals, suggested which charges could be stable with the Fermi level between about 0.0 and 5.8 eV on HSE06's scale below. No charge past ±4 was tried, nor past ±2 in a cell that differs from the clean one only by an O atom or an added H. r²SCAN relaxed the likeliest forms, and some that were built by rule, with the charge +1, 0 or −1. In each charge that it held, it also relaxed any new form among the lowest two that another learned potential found from those forms and 32 or more distortions. That search had two rounds, whose starts and forms are counted together, repeats included. The second had more and other distortions, and handed up to twice as many forms to r²SCAN. HSE06 relaxed the lowest of them and further starts, with the charge +1, 0 or −1. Each charge's lowest state was then solved again, in every functional, with a free spin and a search for lower electronic states. A charge counts only if it stays at the defect. Its periodic images are removed by this study's own solution of Komsa and Pasquarello's model, with a Gaussian charge and a fitted dipole between layers of calculated permittivity, lined up at the far atoms. As a check, HSE06 relaxed each state again in a cell of twice the area, without that search. A layer's band edges are calculated apart, in the same functional on a k-mesh, and lined up by the potential at its inner atoms. They are the bulk material's, and lack a thin layer's confinement, though a monolayer's are those of the lone sheet. A crystal's have r²SCAN's shift from spin–orbit coupling, which nothing else has, and a glass's lie in the tails of its bands. No energy has vibrations or temperature.", "known_errors": "Against 10 measured levels of dangling bonds at Si and SiC under SiO₂, HSE06 was 0.58 eV off on average (28% of the gap). That failed our check, as it did no better between like cases than predicting no change. On Si its +1/0 levels were on average 0.31 eV too low (28%), and its 0/−1 levels 0.13 eV too high (12%). On SiC those of a C adatom over a second-layer C, which may not be the measured centre, were 2.01 eV too high (62%). Against 46 measured levels of main-group defects in bulk crystals, placed in the middle of such stacks' channels, HSE06 gave a value for 43, and was 0.13 eV off on average (7% of the gap). That missed our marks, but beat predicting no change between like cases. Against 24 measured levels of transition metals placed likewise, HSE06 was 0.18 eV off on average (13% of the gap). That passed our check. Against 9 measured levels in insulators, which are less surely assigned, HSE06 gave a value for 7, and was 0.54 eV off on average (8% of the insulator's calculated gap), mostly too low. That missed our marks, but beat predicting no change between like cases. Against 36 measured valence offsets at insulators, HSE06 was 0.73 eV off on average (36% of their size), mostly too low. That missed our marks, but beat predicting no change between like cases. HSE06's isotropic hyperfine couplings were a median of 22% from 9 measured ones. That missed our marks, but beat predicting no change between like cases. A 4×4 k-mesh moved r²SCAN's formation energies of seven defects by up to 0.03 eV (about 1%) in a stack on Si that is 12 Å wide, and a Si vacancy's by 0.18 eV (about 5%) in one of 11 Å. The search for forms had one round unless the method says two, and it can miss a lower one, above all in a glass. After one round, a harder search put some charge over 0.1 eV lower in r²SCAN in 18 of 70 random defects, by 0.55 eV on average (19% of those formation energies) and up to 1.3. After two, a third round did so in 8 of 50 others, by 0.47 eV on average (23% of those formation energies) and up to 1.0. A state with fewer than two unpaired electrons had our DFT code's light search for lower electronic states, and its standard one lowered none of 180 such states. In 139 defects, VASP's r²SCAN levels on the same structures differed by 0.02 eV on average (0.8% of the first layer's HSE06 gap).", "notes": ["In charge −1 it lies 4.2 Å into the amorphous Al₂O₃ from interface 2, orthorhombic Hf₀.₅Zr₀.₅O₂(100) over amorphous Al₂O₃.", "In HSE06 the valence band of amorphous Al₂O₃ reaches into the gap of orthorhombic Hf₀.₅Zr₀.₅O₂, to 0.28 eV, so a level or a Fermi level under that lies in that band.", "At a level outside the gap of orthorhombic Hf₀.₅Zr₀.₅O₂, one of the two charges would in time give its carrier to those bands. It stays at the defect here, since this thin cell's gap is wider or its own atoms hold it."], "conventions": "Edges, levels and orbitals count from each functional's own valence edge of orthorhombic Hf₀.₅Zr₀.₅O₂, where that layer comes nearest to the defect. A formation energy has the Fermi level there, and exchanges atoms with H₂ molecules. Atoms keep their numbers in the clean stack. The near atoms' places count from the defect's centre, with z across the layers. Each is at its periodic image nearest that, so a bond may cross the cell's edge. An IAO charge is an atom's charge in our DFT code's intrinsic atomic orbitals. A distortion includes any shift of whole layers against each other, which so small a cell can exaggerate.", "band_edges_eV": {"HSE06": {"orthorhombic Hf₀.₅Zr₀.₅O₂": {"valence": 0.0, "conduction": 5.57}, "amorphous Al₂O₃": {"valence": 0.28, "conduction": 5.71}}, "HISS": {"orthorhombic Hf₀.₅Zr₀.₅O₂": {"valence": 0.0, "conduction": 6.44}, "amorphous Al₂O₃": {"valence": 0.27, "conduction": 6.77}}, "TASK": {"orthorhombic Hf₀.₅Zr₀.₅O₂": {"valence": 0.0, "conduction": 5.2}, "amorphous Al₂O₃": {"valence": 0.36, "conduction": 6.48}}, "r²SCAN": {"orthorhombic Hf₀.₅Zr₀.₅O₂": {"valence": 0.0, "conduction": 4.45}, "amorphous Al₂O₃": {"valence": 0.34, "conduction": 4.72}}, "G₀W₀ from HSE06, in the bulk crystal, on HSE06's scale, with no like correction to the defect's levels": {"known_error": "G₀W₀'s edges aren't shown to be better than the hybrids'. It has no vertex terms or vibrations, its gap of Si is 1.41 eV, or 26% over the 1.12 measured at room temperature, and a start from r²SCAN made seven crystals' gaps 6 to 15% narrower.", "orthorhombic Hf₀.₅Zr₀.₅O₂": {"valence": -0.77, "conduction": 5.62}}}, "lowest held charges as the Fermi level rises through the gap of orthorhombic Hf₀.₅Zr₀.₅O₂": {"HSE06": ["+1", "−1"], "HISS": ["+1", "−1"], "TASK": ["+1", "−1"], "r²SCAN": ["+1", "−1"]}, "charge_transition_levels": [{"charges": "+1/0", "eV": {"HSE06": 5.62, "HISS": 6.26, "TASK": 5.28, "r²SCAN": 4.64}, "against orthorhombic Hf₀.₅Zr₀.₅O₂": {"over the conduction edge": ["HSE06", "TASK", "r²SCAN"], "in the gap": ["HISS"]}, "in_HSE06": {"both_charges_can_be_the_lowest": false, "mass_weighted_distortion_angstrom_root_u": 7.1, "note": "The two charges differ in their bonds, so the distortion and any relaxation energy include that rebonding, which may have a barrier.", "from the edges of orthorhombic Hf₀.₅Zr₀.₅O₂, eV": {"over_valence": 5.62, "under_conduction": -0.06}, "from the edges of amorphous Al₂O₃, eV": {"over_valence": 5.34, "under_conduction": 0.09}, "at the fixed atoms of charge 0": {"vertical_level_eV": 0.13, "relaxation_energy_eV": 5.49}, "eV in a cell of twice the area": 5.65}}, {"charges": "+1/−1", "eV": {"HSE06": 3.95, "HISS": 4.56, "TASK": 3.49, "r²SCAN": 3.12}, "against orthorhombic Hf₀.₅Zr₀.₅O₂": {"in the gap": ["HSE06", "HISS", "TASK", "r²SCAN"]}, "in_HSE06": {"both_charges_can_be_the_lowest": true, "mass_weighted_distortion_angstrom_root_u": 12.7, "note": "The two charges differ in their bonds, so the distortion and any relaxation energy include that rebonding, which may have a barrier.", "from the edges of orthorhombic Hf₀.₅Zr₀.₅O₂, eV": {"over_valence": 3.95, "under_conduction": 1.61}, "from the edges of amorphous Al₂O₃, eV": {"over_valence": 3.67, "under_conduction": 1.76}, "eV in a cell of twice the area": 3.99}}, {"charges": "0/−1", "eV": {"HSE06": 2.28, "HISS": 2.85, "TASK": 1.71, "r²SCAN": 1.61}, "against orthorhombic Hf₀.₅Zr₀.₅O₂": {"in the gap": ["HSE06", "HISS", "TASK", "r²SCAN"]}, "in_HSE06": {"both_charges_can_be_the_lowest": false, "mass_weighted_distortion_angstrom_root_u": 9.5, "note": "The two charges differ in their bonds, so the distortion and any relaxation energy include that rebonding, which may have a barrier.", "from the edges of orthorhombic Hf₀.₅Zr₀.₅O₂, eV": {"over_valence": 2.28, "under_conduction": 3.28}, "from the edges of amorphous Al₂O₃, eV": {"over_valence": 2.0, "under_conduction": 3.43}, "at the fixed atoms of charge 0": {"vertical_level_eV": 5.2, "relaxation_energy_eV": 2.91}, "at the fixed atoms of charge −1": {"vertical_level_eV": 0.1, "relaxation_energy_eV": 2.18}, "eV in a cell of twice the area": 2.34}}], "U = E(q+1) + E(q−1) − 2E(q), in eV, by q": {"0": {"HSE06": -3.34, "HISS": -3.41, "TASK": -3.57, "r²SCAN": -3.04}}, "charge_states": [{"charge": "+1", "formation_energy_eV": {"HSE06": -2.98, "HISS": -3.6, "r²SCAN": -2.13}, "in_HSE06": {"net_spin_moment_mu_B": 0, "atoms": [{"atom": "H286", "bonds_angstrom": {"O212": 0.991}, "iao_charge": 0.39}, {"atom": "Al179", "bonds_angstrom": {"O247": 1.753, "O211": 1.755, "O231": 1.84, "O205": 1.914}, "bond_angles_degrees": [97.0, 99.6, 100.9, 117.0, 117.1, 121.2], "iao_charge": 1.36, "iao_charge_in_the_clean_stack": 1.38}, {"atom": "O212", "bonds_angstrom": {"H286": 0.991, "Al195": 1.787, "Al152": 1.912}, "bond_angles_degrees": [98.2, 107.0, 150.0], "iao_charge": -0.77, "iao_charge_in_the_clean_stack": -0.89}, {"atom": "Al204", "bonds_angstrom": {"O244": 1.86, "O269": 1.897, "O214": 1.9, "O257": 1.934, "O226": 1.974}, "iao_charge": 1.32, "iao_charge_in_the_clean_stack": 1.3}, {"atom": "O205", "bonds_angstrom": {"Al187": 1.805, "Al175": 1.821, "Al179": 1.914}, "bond_angles_degrees": [113.1, 117.2, 119.6], "iao_charge": -0.86, "iao_charge_in_the_clean_stack": -0.9}], "new_bonds_angstrom": {"Al179–O205": 1.91, "O212–H286": 0.99}, "broken_bonds_angstrom": {"Al179–O212": 3.29, "Al204–O205": 2.46}, "largest_move_of_a_host_atom_angstrom": {"within 5 Å": 0.94, "beyond": 0.44}, "included_correction_for_periodic_images_eV": 0.11, "near_atoms_angstrom": {"H286": [0.63, -0.68, -0.29], "O212": [0.2, -0.82, -1.17], "Al195": [0.13, 0.77, -1.99], "O150": [1.72, -0.68, 1.09], "O256": [-1.64, 0.4, 1.39], "Al194": [-1.13, 1.85, 0.53], "O255": [0.69, 1.9, 1.11], "O222": [-0.75, 2.07, -1.19], "O282": [1.74, 1.4, -1.58], "O285": [-0.11, -2.78, 0.74], "Al183": [2.15, 1.01, 1.68], "O247": [-2.75, -0.21, -1.09], "Al168": [0.83, -1.91, 2.19], "Al152": [0.41, -2.72, -1.27], "Al190": [-3.08, -0.29, 0.62], "O279": [-0.34, -0.9, 3.06], "O231": [-1.59, -3.01, -1.51], "O214": [-3.1, -2.08, 0.87], "Al179": [-2.87, -1.75, -1.91], "O211": [-3.06, -1.12, -3.54], "O257": [-4.88, -0.41, 0.85], "O244": [4.58, -2.54, 0.34], "O205": [-4.69, -2.19, -1.49], "Al204": [-4.98, -2.34, 0.96], "Al175": [5.43, -0.95, -2.08], "O269": [-5.04, -2.44, 2.85], "O226": [-4.94, -4.21, 0.33], "Al187": [-5.14, -3.94, -1.5]}}, "change of HSE06's formation energy in a cell of twice the area, eV": -0.03, "higher_forms_without_the_electronic_search": {"HSE06": [{"eV_higher": 0.17, "net_spin_moment_mu_B": 0, "new_bonds_angstrom": {"O226–H286": 1.01}}], "r²SCAN": [{"eV_higher": 0.18, "net_spin_moment_mu_B": 0, "new_bonds_angstrom": {"O226–H286": 1.02}}, {"eV_higher": 0.35, "net_spin_moment_mu_B": 0, "new_bonds_angstrom": {"O205–H286": 1.0}, "broken_bonds_angstrom": {"Al204–O205": 2.35}}, {"eV_higher": 0.63, "net_spin_moment_mu_B": 0, "new_bonds_angstrom": {"Al190–O263": 2.03, "O214–H286": 0.97}}, {"eV_higher": 0.82, "net_spin_moment_mu_B": 0, "new_bonds_angstrom": {"O231–H286": 1.02}, "broken_bonds_angstrom": {"Al152–O231": 2.67}}]}}, {"charge": "0", "formation_energy_eV": {"HSE06": 2.64, "HISS": 2.67, "r²SCAN": 2.51}, "in_HSE06": {"net_spin_moment_mu_B": 1, "atoms": [{"atom": "H286", "bonds_angstrom": {}, "iao_charge": 0.08}], "largest_move_of_a_host_atom_angstrom": {"within 5 Å": 0.11, "beyond": 0.02}, "hirshfeld_spins": {"H286": 0.48, "O212": 0.12}, "hyperfine_couplings_MHz": [{"atom": "H286", "isotope": "H-1", "isotropic": 1287.9, "principal_values": [1277.7, 1287.4, 1298.7]}, {"atom": "O212", "isotope": "O-17", "isotropic": -65.8, "principal_values": [-105.9, -45.9, -45.6]}, {"atom": "O256", "isotope": "O-17", "isotropic": -34.0, "principal_values": [-48.7, -26.8, -26.5]}, {"atom": "O150", "isotope": "O-17", "isotropic": -29.1, "principal_values": [-43.4, -22.0, -22.0]}], "localised_orbitals": [{"eV": 0.8, "spin": "up", "filling": 1.0, "share_on_the_near_atoms": 0.89, "largest_shares": {"H286": 0.42, "O212": 0.18, "O150": 0.1, "O256": 0.07}}, {"eV": 4.69, "spin": "down", "filling": 0.0, "share_on_the_near_atoms": 0.92, "largest_shares": {"H286": 0.55, "O212": 0.1}}], "included_correction_for_periodic_images_eV": 0.0, "near_atoms_angstrom": {"H286": [0.0, 0.0, 0.0], "O212": [-0.24, -1.02, -1.76], "Al195": [0.08, 0.71, -1.98], "O150": [1.73, -0.7, 1.17], "Al194": [-1.16, 1.82, 0.49], "O256": [-1.75, 0.42, 1.41], "O255": [0.68, 1.9, 1.13], "O222": [-0.75, 2.08, -1.22], "O282": [1.71, 1.32, -1.55], "O285": [-0.13, -2.79, 0.74], "Al183": [2.14, 1.0, 1.69], "O247": [-2.73, -0.19, -1.06], "Al168": [0.8, -1.92, 2.17], "Al152": [0.46, -2.74, -1.34], "Al179": [-1.99, -1.47, -2.01], "O279": [-0.36, -0.89, 3.05], "Al190": [-3.12, -0.38, 0.62]}}, "change of HSE06's formation energy in a cell of twice the area, eV": 0.0}, {"charge": "−1", "formation_energy_eV": {"HSE06": 4.92, "HISS": 5.52, "r²SCAN": 4.12}, "in_HSE06": {"net_spin_moment_mu_B": 0, "atoms": [{"atom": "H286", "bonds_angstrom": {"Al174": 1.613, "Al168": 1.701}, "bond_angles_degrees": [116.1], "iao_charge": -0.25}, {"atom": "Al151", "bonds_angstrom": {"O224": 1.731, "O285": 1.758, "O208": 1.786, "O234": 1.788}, "bond_angles_degrees": [87.3, 109.0, 111.1, 111.6, 117.6, 118.0], "iao_charge": 1.35, "iao_charge_in_the_clean_stack": 1.32}, {"atom": "O230", "bonds_angstrom": {"Al171": 1.693, "Al185": 1.876, "Al152": 1.968}, "bond_angles_degrees": [95.5, 126.6, 127.8], "iao_charge": -0.91, "iao_charge_in_the_clean_stack": -0.89}, {"atom": "Al168", "bonds_angstrom": {"H286": 1.701, "O150": 1.809, "O279": 1.826, "O285": 1.835, "O208": 1.855}, "iao_charge": 1.25, "iao_charge_in_the_clean_stack": 1.3}, {"atom": "O276", "bonds_angstrom": {"Al164": 1.843, "Al166": 1.892, "Al156": 1.931, "Zr5": 2.291}, "bond_angles_degrees": [93.7, 96.3, 98.1, 101.2, 112.2, 145.4], "iao_charge": -0.87, "iao_charge_in_the_clean_stack": -0.88}, {"atom": "Al174", "bonds_angstrom": {"H286": 1.613, "O214": 1.709, "O258": 1.719, "O272": 1.734}, "bond_angles_degrees": [87.5, 100.6, 105.0, 106.8, 121.9, 136.5], "iao_charge": 1.25, "iao_charge_in_the_clean_stack": 1.35}, {"atom": "O285", "bonds_angstrom": {"Al151": 1.758, "Al168": 1.835, "Al152": 1.865}, "bond_angles_degrees": [95.7, 128.0, 128.5], "iao_charge": -0.91, "iao_charge_in_the_clean_stack": -0.85}], "new_bonds_angstrom": {"Zr5–O276": 2.29, "Al168–H286": 1.7, "Al174–H286": 1.61, "Al185–O230": 1.88}, "broken_bonds_angstrom": {"Al151–O230": 2.8, "Al168–O276": 3.07, "Al174–O285": 2.7}, "largest_move_of_a_host_atom_angstrom": {"within 5 Å": 0.8, "beyond": 0.34}, "included_correction_for_periodic_images_eV": 0.06, "near_atoms_angstrom": {"O212": [-0.2, -0.94, -1.66], "O150": [1.67, -0.72, 1.11], "Al195": [0.14, 0.72, -2.02], "Al194": [-1.19, 1.86, 0.48], "O255": [0.66, 1.88, 1.13], "O256": [-1.78, 0.46, 1.4], "H286": [-1.16, -1.77, 1.27], "O222": [-0.7, 2.07, -1.22], "Al168": [0.46, -1.88, 1.79], "O282": [1.75, 1.29, -1.53], "Al183": [2.12, 0.95, 1.67], "O247": [-2.74, -0.21, -1.01], "Al179": [-1.9, -1.44, -1.97], "O285": [0.42, -3.09, 0.41], "Al152": [0.63, -2.76, -1.41], "Al190": [-3.17, -0.45, 0.65], "O279": [-0.25, -0.91, 3.17], "Al174": [-2.06, -3.09, 1.47], "O214": [-3.38, -2.19, 0.87], "O208": [1.03, -3.35, 2.77], "Al166": [0.72, -0.02, 4.49], "Al151": [1.03, -4.44, 1.35], "O230": [1.58, -4.48, -1.39], "Al164": [3.32, -1.35, 3.45], "Al185": [3.15, -3.8, -0.61], "O272": [-1.84, -3.37, 3.17], "O276": [1.83, -1.55, 4.51], "O258": [-2.2, -4.63, 0.73], "O234": [2.72, -4.82, 0.92], "O224": [0.11, 5.47, 1.45], "Al156": [1.88, -3.48, 4.42], "Al171": [1.52, 5.6, -2.51], "Zr5": [2.91, -1.3, 6.51]}}, "change of HSE06's formation energy in a cell of twice the area, eV": 0.05, "higher_forms_without_the_electronic_search": {"HSE06": [{"eV_higher": 0.17, "net_spin_moment_mu_B": 0, "new_bonds_angstrom": {"Al190–O263": 2.21, "Al194–H286": 1.7, "Al195–H286": 1.64}}], "r²SCAN": [{"eV_higher": 0.17, "net_spin_moment_mu_B": 0, "new_bonds_angstrom": {"Al190–O263": 2.16, "Al194–H286": 1.7, "Al195–H286": 1.64}}, {"eV_higher": 0.22, "net_spin_moment_mu_B": 0, "new_bonds_angstrom": {"Zr5–O276": 2.45, "Al153–O255": 2.11, "Al179–H286": 1.56, "Al185–O230": 1.88, "Al192–O231": 2.02}, "broken_bonds_angstrom": {"Al151–O230": 2.57, "Al168–O276": 2.75, "Al179–O231": 2.94}}, {"eV_higher": 0.27, "net_spin_moment_mu_B": 0, "new_bonds_angstrom": {"Al153–O255": 2.1, "Al179–H286": 1.56, "Al185–O230": 1.9, "Al192–O231": 2.01}, "broken_bonds_angstrom": {"Al151–O230": 2.44, "Al179–O231": 2.92}}, {"eV_higher": 0.34, "net_spin_moment_mu_B": 0, "new_bonds_angstrom": {"Al171–O267": 1.95, "Al185–O230": 2.07, "Al202–H286": 1.62}}, {"eV_higher": 0.85, "net_spin_moment_mu_B": 0, "new_bonds_angstrom": {"Al175–H286": 1.64, "Al179–O205": 1.88}, "broken_bonds_angstrom": {"O149–Al161": 2.44, "Al179–O212": 3.04, "Al204–O205": 2.32}}, {"eV_higher": 0.88, "net_spin_moment_mu_B": 0, "new_bonds_angstrom": {"O146–Al172": 1.96, "O146–Al197": 1.97, "Al154–O219": 1.94, "Al175–H286": 1.83, "Al187–H286": 1.84, "Al188–O205": 1.84, "Al195–O217": 2.05, "Al204–H286": 1.92}, "broken_bonds_angstrom": {"O146–Al188": 2.5, "O149–Al180": 2.46, "Al188–O219": 2.96, "Al204–O205": 4.13}}]}}], "agreement_of_the_functionals": {"formation_energies_of_one_sign": "3 of 3"}, "run_times": ["r²SCAN relaxation in our DFT code, 29 runs (285 to 286 atoms): 133 to 1,589 s each on 16 vCPUs (AMD EPYC, Intel Xeon, Intel Xeon 6975P-C).", "search of the defect's forms with the learned potential PET-MAD, 2 runs (286 atoms): 343 to 450 s each on 16 vCPUs (Intel Xeon).", "r²SCAN single point with a search for lower states in our DFT code, 4 runs (285 to 286 atoms): 318 to 572 s each on 16 vCPUs (AMD EPYC, AMD EPYC 9755).", "r²SCAN rough single points on the proposed forms in our DFT code, 4 runs (286 atoms): 213 to 548 s each on 16 vCPUs (AMD EPYC, AMD EPYC 9755, Intel Xeon).", "relaxations with a learned potential, and not DFT, 6 runs (286 atoms): 10 to 18 s each on one shared H100.", "HSE06 relaxation in our DFT code, 5 runs (285 to 286 atoms): 478 to 845 s each on 16 vCPUs (AMD EPYC, Intel Xeon).", "HSE06 single point with a search for lower states in our DFT code (285 atoms): 51 s on one H200.", "HSE06 relaxation in our DFT code, 2 runs (286 atoms): 598 to 1,433 s each on 32 vCPUs (AMD EPYC, Intel Xeon).", "HSE06 single point with a search for lower states in our DFT code, 6 runs (286 atoms): 1,130 to 4,233 s each on 32 vCPUs (AMD EPYC, AMD EPYC 9755, Intel Xeon).", "HISS single point with a search for lower states in our DFT code, 3 runs (286 atoms): 973 to 2,718 s each on 32 vCPUs (AMD EPYC, Intel Xeon).", "HISS single point with a search for lower states in our DFT code (285 atoms): 72 s on one H200.", "TASK single point with a search for lower states in our DFT code, 4 runs (285 to 286 atoms): 287 to 598 s each on 16 vCPUs (AMD EPYC, Intel Xeon).", "HSE06 relaxation in our DFT code, 4 runs (570 to 571 atoms): 32 to 96 s each on one H100."]}